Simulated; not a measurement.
{"material": "amorphous Si₈₉Sr₁₁ oxide", "family": "silicate glasses and oxynitrides", "design": {"base": "Si", "second": "Sr", "second_percent": 11, "third": null, "third_percent": 0, "fourth": null, "fourth_percent": 0, "nitrogen": 0}, "nominal_atomic_percent": {"O": 65.4, "Si": 30.8, "Sr": 3.81}, "method": "One cell of this glass, which learned potentials quenched from the melt and DFT then relaxed. One cell's values scatter about the glass's. Springs kept the hot anions from pairing. So fast a quench leaves more disorder than a real glass has, and the composition may really crystallise or unmix. VASP then calculated the cells in r²SCAN+rVV10 at one k-point, without spin. A cell counts as relaxed if no force is over 0.15 eV/Å. A learned potential proposes how the ions follow a strain or a field, and directions in which it slides are pinned. That can leave one cell's modulus a fifth too high. The moduli are Voigt's averages, an upper bound. Neighbours are counted within 1.32 times the cation's usual distance to its three nearest anions, and their means are over the cations. The mean bond length averages each kind of bond's median. The formation energy is from the elements' crystals and molecules, whose runs had their own cutoff and k-meshes, with no correction. The electrons' responses are plain r²SCAN's. The spectrum is of independent electrons on a finer mesh, with the empty bands raised by HSE06's shift. Tauc's line is fitted where α is 30,000 to 200,000 per cm, and no gap is given where it ends well below the cells' lowest transitions. The index is at 633 nm, from ε∞ in a finite field, with that spectrum's dispersion.", "check_against_measurements": {"summary": "Against measurements on dense films and bulk glasses of oxides and oxynitrides, this method's mean error, and its root-mean-square error in a change, were: density 1% low and 5% (45 cases); Young's modulus 18% low and 21% (29 cases); index 1% high and 3% (34 cases); dielectric constant κ 3% low and 37% (76 cases); Tauc gap 13% low and 23% (31 cases, and 1 with no value). Over amorphous materials of all sorts, they were 1% high and 2% for 50 bond lengths, and 1% high and 13% for 53 coordination numbers. No formation energy or thermal conductivity was compared.", "properties": {"density": {"bar": "met", "least_change_taken_as_resolved": "12%"}, "Young's modulus": {"bar": "missed, with an error in a change of 21% (23% among films), against a bar of 11% and 64% for predicting no change", "least_change_taken_as_resolved": "26%"}, "refractive index": {"bar": "missed, with an error in a change of 4.1% among films, against a bar of 3.5% and 19% for predicting no change", "least_change_taken_as_resolved": "7%"}, "dielectric constant κ": {"bar": "missed, with an error in a change of 37% (45% among films), against a bar of 15% and 90% for predicting no change", "least_change_taken_as_resolved": "57%"}, "Tauc gap": {"bar": "missed, with an error in a change of 23%, against a bar of 9% and 39% for predicting no change", "least_change_taken_as_resolved": "26%"}, "mean bond length": {"bar": "missed, with an error in a change of 2.7% among films, against a bar of 2% and 22% for predicting no change", "least_change_taken_as_resolved": "4%"}, "mean coordination number": {"bar": "missed, with an error in a change of 13% (15% among films), against a bar of 10% and 69% for predicting no change", "least_change_taken_as_resolved": "17%"}}}, "atoms_in_the_cell": {"O": 66, "Si": 31, "Sr": 4}, "density_g_per_cm3": 2.542, "youngs_modulus_gpa": 76.733, "mean_coordination": 4.314, "mean_bond_length_angstrom": 1.783, "formation_energy_ev_per_atom": -3.042, "bulk_modulus_gpa": 39.992, "shear_modulus_gpa": 32.508, "failures": [], "structure_from_the_learned_potential": {"cubic_cell_side_angstrom": 11.429, "positions_angstrom": {"O": [[4.588, 7.488, 8.205], [10.622, 10.519, 5.361], [5.987, 0.143, 5.553], [8.35, 1.941, 1.815], [1.273, 9.278, 10.109], [2.145, 0.406, 0.389], [0.845, 6.826, 11.111], [6.127, 8.942, 1.553], [0.598, 8.777, 6.666], [3.729, 3.34, 1.212], [5.804, 11.32, 8.608], [10.49, 8.048, 4.611], [10.723, 9.793, 2.833], [9.423, 8.487, 6.936], [1.173, 11.329, 3.777], [1.466, 7.131, 8.537], [6.7, 3.671, 8.899], [8.27, 0.37, 9.17], [0.59, 6.187, 6.257], [5.901, 2.442, 2.325], [5.643, 8.118, 10.516], [4.797, 1.219, 0.199], [3.188, 7.391, 10.446], [10.36, 3.33, 2.393], [5.918, 4.802, 6.919], [5.055, 5.596, 9.981], [4.793, 9.384, 6.415], [2.85, 7.579, 6.283], [3.57, 10.888, 4.673], [8.458, 0.318, 6.456], [9.413, 6.396, 3.116], [7.405, 6.898, 7.458], [1.437, 3.116, 2.316], [10.62, 1.29, 0.646], [6.078, 3.549, 11.383], [5.395, 6.997, 5.728], [3.244, 1.321, 2.852], [6.944, 2.281, 6.882], [6.788, 10.404, 10.853], [1.012, 1.855, 8.62], [10.468, 10.843, 8.072], [10.871, 3.6, 9.711], [7.644, 5.814, 5.078], [9.924, 5.879, 0.07], [9.042, 7.376, 9.411], [4.234, 10.114, 0.172], [0.347, 4.383, 4.401], [8.057, 7.657, 0.412], [4.709, 2.379, 8.503], [3.438, 0.321, 9.631], [10.256, 0.89, 3.348], [0.454, 5.389, 1.846], [6.885, 6.617, 2.615], [2.374, 1.798, 5.23], [7.661, 5.357, 10.538], [2.335, 4.252, 6.176], [3.775, 0.234, 7.12], [11.323, 3.757, 6.983], [10.901, 7.807, 1.657], [7.55, 1.831, 4.343], [7.765, 4.188, 3.085], [9.782, 2.013, 8.034], [3.494, 3.745, 3.892], [8.484, 8.737, 2.752], [4.654, 2.9, 6.13], [7.518, 9.335, 8.505]], "Si": [[2.567, 0.602, 4.14], [7.382, 7.966, 1.864], [8.372, 8.032, 8.066], [5.681, 9.401, 0.076], [7.977, 5.748, 3.492], [0.769, 4.615, 5.959], [9.988, 8.104, 3.047], [4.591, 10.885, 5.923], [6.618, 6.084, 6.289], [6.293, 4.591, 10.133], [11.225, 6.457, 0.832], [5.168, 2.618, 0.898], [11.009, 10.982, 3.861], [4.396, 7.847, 6.647], [0.25, 4.126, 2.826], [8.663, 6.602, 10.789], [3.014, 2.911, 2.61], [10.573, 8.982, 5.925], [4.605, 7.142, 9.766], [4.479, 0.801, 8.484], [9.973, 1.787, 2.024], [1.652, 7.736, 10.041], [7.385, 2.632, 2.955], [3.603, 0.143, 11.267], [7.238, 1.156, 5.789], [7.108, 10.674, 9.289], [11.198, 2.829, 8.33], [5.754, 3.243, 7.437], [1.394, 7.38, 6.954], [9.327, 0.457, 7.845], [3.275, 3.177, 5.428]], "Sr": [[1.225, 2.575, 11.028], [1.346, 10.925, 8.172], [0.236, 10.329, 0.611], [8.762, 2.647, 10.343]]}}, "structure_relaxed_by_dft": {"cubic_cell_side_angstrom": 11.415, "positions_angstrom": {"O": [[4.58, 7.476, 8.204], [10.636, 10.539, 5.362], [5.989, 0.114, 5.544], [8.347, 1.93, 1.807], [1.289, 9.287, 10.071], [2.126, 0.426, 0.387], [0.788, 6.859, 11.08], [6.081, 8.923, 1.575], [0.626, 8.777, 6.645], [3.746, 3.362, 1.208], [5.801, 11.307, 8.609], [10.481, 8.07, 4.61], [10.654, 9.821, 2.824], [9.438, 8.482, 6.947], [1.185, 11.307, 3.739], [1.451, 7.116, 8.517], [6.715, 3.658, 8.887], [8.278, 0.34, 9.179], [0.568, 6.177, 6.239], [5.901, 2.43, 2.324], [5.615, 8.078, 10.529], [4.787, 1.22, 0.191], [3.157, 7.345, 10.433], [10.36, 3.351, 2.328], [5.941, 4.792, 6.911], [5.025, 5.555, 9.95], [4.752, 9.366, 6.423], [2.856, 7.518, 6.267], [3.575, 10.874, 4.647], [8.451, 0.282, 6.457], [9.411, 6.399, 3.113], [7.427, 6.876, 7.47], [1.446, 3.129, 2.306], [10.61, 1.278, 0.632], [6.097, 3.531, 11.365], [5.422, 6.993, 5.732], [3.252, 1.331, 2.828], [6.941, 2.251, 6.873], [6.78, 10.364, 10.854], [0.998, 1.856, 8.63], [10.466, 10.802, 8.061], [10.822, 3.603, 9.697], [7.668, 5.808, 5.077], [9.888, 5.87, 0.106], [9.051, 7.395, 9.432], [4.212, 10.105, 0.154], [0.33, 4.363, 4.388], [8.034, 7.67, 0.428], [4.724, 2.376, 8.49], [3.425, 0.326, 9.609], [10.277, 0.943, 3.356], [0.475, 5.412, 1.843], [6.872, 6.585, 2.614], [2.376, 1.795, 5.206], [7.632, 5.382, 10.521], [2.318, 4.242, 6.171], [3.779, 0.244, 7.099], [11.291, 3.741, 6.966], [10.874, 7.828, 1.666], [7.557, 1.806, 4.339], [7.776, 4.169, 3.09], [9.765, 1.989, 8.027], [3.504, 3.75, 3.888], [8.435, 8.726, 2.791], [4.653, 2.906, 6.126], [7.498, 9.315, 8.489]], "Si": [[2.574, 0.6, 4.111], [7.346, 7.957, 1.884], [8.383, 8.023, 8.072], [5.652, 9.375, 0.087], [7.981, 5.733, 3.488], [0.75, 4.604, 5.945], [9.96, 8.126, 3.054], [4.583, 10.862, 5.907], [6.645, 6.076, 6.289], [6.288, 4.58, 10.116], [11.195, 6.473, 0.844], [5.172, 2.614, 0.895], [11.001, 10.995, 3.851], [4.395, 7.82, 6.642], [0.254, 4.139, 2.806], [8.644, 6.609, 10.797], [3.024, 2.925, 2.599], [10.575, 9.0, 5.93], [4.583, 7.109, 9.762], [4.476, 0.8, 8.471], [9.971, 1.797, 2.008], [1.635, 7.733, 10.016], [7.385, 2.614, 2.956], [3.584, 0.151, 11.245], [7.239, 1.126, 5.78], [7.096, 10.646, 9.29], [11.167, 2.826, 8.32], [5.769, 3.234, 7.426], [1.392, 7.362, 6.932], [9.321, 0.431, 7.843], [3.274, 3.177, 5.421]], "Sr": [[1.177, 2.59, 11.039], [1.358, 10.925, 8.154], [0.229, 10.313, 0.587], [8.736, 2.629, 10.332]]}}, "run_times": ["melt and quench on the learned potential PET-MAD-S 1.6 (with VASP's single points, to correct its pressure), 5 runs (101 atoms): 6,173 to 6,420 s each on 4 vCPUs (AMD EPYC).", "r²SCAN+rVV10 relaxation in VASP, 6 runs (99 to 101 atoms): 616 to 1,092 s each on 16 vCPUs (AMD EPYC, Intel Xeon).", "r²SCAN response to a field in VASP, 4 runs (99 to 101 atoms): 1,072 to 1,719 s each on 16 vCPUs (AMD EPYC, Intel Xeon).", "r²SCAN response to a field in VASP (again, by damped steps, as the Born charges had missed their sum rule), 3 runs (101 atoms): 1,184 to 2,770 s each on 16 vCPUs (AMD EPYC, Intel Xeon).", "r²SCAN+rVV10 force constants in VASP, 4 runs (99 to 101 atoms): 477 to 876 s each on 16 vCPUs (AMD EPYC, Intel Xeon).", "r²SCAN+rVV10 elastic constants in VASP, 6 runs (99 to 101 atoms): 767 to 1,868 s each on 16 vCPUs (AMD EPYC, Intel Xeon).", "HSE06 levels in VASP, 4 runs (99 to 101 atoms): 137 to 236 s each on 16 vCPUs (AMD EPYC, Intel Xeon).", "r²SCAN optical spectrum in VASP, 4 runs (99 to 101 atoms): 393 to 1,407 s each on 16 vCPUs (AMD EPYC, Intel Xeon).", "melt and quench on the learned potential PET-MAD-S 1.6 (99 atoms): 7,819 s on 4 vCPUs (AMD EPYC)."]}